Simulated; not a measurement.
{"title": "Ligand's decomposition on a metal, on bare Cu(111): first NMe₂ is adsorbed alone; and in this step it breaks at its C–H bond", "sort": "ligand's decomposition on a metal", "process": "Steps of this sort occur in chemical vapour and atomic layer deposition. These molecules and this surface are one of many combinations that were calculated for comparison, and need not be a working process.", "equation": "NMe₂* → MeN=CH₂* + H*", "notation": "A star marks what is bound to the surface.", "surface": "bare Cu(111), carrying the product of HNMe₂ → NMe₂* + H", "molecules": ["HNMe₂, dimethylamine"], "series": [{"series": "on several surfaces: first NMe₂ is adsorbed alone; and in this step it breaks at its C–H bond", "what_changes": "the surface", "here": "bare Cu(111)"}, {"series": "on bare Cu(111): first L is adsorbed alone; and in this step it breaks at its C–H bond", "what_changes": "the ligand L", "here": "NMe₂"}], "method": {"slab": "The slab was cut from the bulk crystal, with 4 atomic layers. The lowest 2 are held at the bulk's places. The cell has r²SCAN+rVV10's own lattice constants. For this record DFT relaxed all but the 32 held atoms of the slab's 73 (Cu₆₄C₂H₆N), in a periodic cell of 10.07 by 10.07 Å at 120° (0.88 nm²) that is 22.5 Å high.", "dft": "Plane-wave PAW DFT in our DFT code, with a cutoff of 510 eV (around which the plane waves fade out), a 4×4 mesh of k-points shifted from Γ by 0.5 and 0.5 of a step, Gaussian smearing of 0.2 eV and a dipole correction. Structures were converged on r²SCAN+rVV10's own forces, to 0.03 eV/Å unless a doubt says otherwise, by our optimiser, in which a learned potential only chooses the next point. Each energy is then a single point with a search for lower electronic states, magnetic ones included. The values in rev-vdW-DF2 and RPBE are such single points on r²SCAN+rVV10's structures, and not those methods' own minima or saddles. RPBE has no dispersion term, so can put a state that dispersion binds, as it does a large adsorbed molecule, far too high.", "search": "Paths were searched with the potential PET-MAD (PET-MAD-S 1.6, learned from r²SCAN without spin), with D3(BJ) added. From 9 choices of reacting atoms it relaxed 208 poses with the bonds half made, tried to climb from 20 of them to saddles, and drove the bonds from 20 other starts, and found 22 paths, repeats included. The choices were of these sorts: with the ligand's H brought to a Cu atom bonded to nine Cu; with the ligand's H brought to a Cu atom bonded to nine Cu and one N. A second learned potential made 139 further searches for saddles. The path that is given began as the second potential's proposal. 10 of the lowest paths were then tried in DFT. The record gives one that runs downhill from the gas if there is one, and otherwise the lowest, preferring those without side reactions. Each saddle has a negative curvature in DFT, and was followed down on both sides. A lower path, or another reaction altogether, may exist.", "zero_point_terms": "They are harmonic, from the vibrations of 11 atoms at and around the reacting bonds, with all the others held. Each is for r²SCAN+rVV10's own states, and needn't suit a method whose value is between others.", "warnings": "The optimiser's points go through the program's interface for dynamics, which can warn of a trajectory's energy whenever the search jumps to an unrelated structure. A real change of electronic state at a given structure shows against its single point, and is then listed as a doubt."}, "known_errors": ["This sort of step passed our check against measurements. Against 3 measured barriers to breaking a C–H bond of an alkyl or of formate, on Cu and Al, with zero-point terms added, r²SCAN+rVV10 was off by 0.17 eV on average (16% of their mean size), and too low in each. On the same structures the error was 0.20 eV (19%) in rev-vdW-DF2, 0.23 eV (22%) in RPBE. Of 2 differences over 0.3 eV between those cases, r²SCAN+rVV10 had the right sign in 2, and was off by 0.21 eV (30%) on average. One reference rests on a desorption peak with an assumed prefactor, and no other bond or metal was checked.", "In 97 random steps of this kind, searched with one potential, a second search with twice the tries found a path more than 0.1 eV lower, or one with no barrier, in 16, where barriers averaged 0.9 eV. Three slower ones hadn't ended, and neither search can find a mechanism that wasn't among its routes.", "On our structures, mostly of non-metals, VASP's single points repeated 133 of r²SCAN+rVV10's barriers to 0.008 eV on average (1% of their mean size), and 159 reaction energies to 0.012 eV (1%). A finer k-mesh moved such values by under 0.01 eV on average (under 1%), and by 0.17 eV at most.", "Energies are electronic ones, extrapolated to no smearing, with no zero-point, thermal or entropy terms and no spin–orbit coupling. They hold for this slab and coverage, and the slab's size wasn't varied for this case."], "reacting_bonds": {"site_and_mechanism": "with the ligand's H brought to a Cu atom bonded to nine Cu and one N", "bonds_to_break": ["C65–H70"], "pairs_that_the_search_drew_together": ["H70–Cu60"], "bonds_free_to_break_or_stay": ["N66–Cu60", "N66–Cu61"]}, "outcome": "One saddle was found on the path.", "values": [{"quantity": "barrier", "definition": "The energy of the saddle less that of the surface before the step.", "eV": {"r²SCAN+rVV10": 1.02, "rev-vdW-DF2": 1.0, "RPBE": 1.0}, "agreement": "The slab's 2 methods with dispersion span 0.02 eV, or 2% of r²SCAN+rVV10's value.", "zero_point_term_to_add_eV": {"r²SCAN+rVV10": -0.18}}, {"quantity": "reverse barrier", "definition": "The energy of the saddle less that of the path's end.", "eV": {"r²SCAN+rVV10": 0.85, "rev-vdW-DF2": 0.84, "RPBE": 0.97}, "agreement": "The slab's 2 methods with dispersion span 0.01 eV, or 1% of r²SCAN+rVV10's value.", "zero_point_term_to_add_eV": {"r²SCAN+rVV10": -0.07}}, {"quantity": "reaction energy", "definition": "The energy of the path's end less that of the surface before the step. It's negative where the step releases energy. The product is the minimum in which this path ends, and may not be the lowest.", "eV": {"r²SCAN+rVV10": 0.17, "rev-vdW-DF2": 0.15, "RPBE": 0.03}, "agreement": "The slab's 2 methods with dispersion agree on the sign, and span 0.02 eV, or 12% of r²SCAN+rVV10's value.", "zero_point_term_to_add_eV": {"r²SCAN+rVV10": -0.11}}], "rate_constants": {"about": "log₁₀ of rates in s⁻¹ over one saddle at one site, by harmonic transition-state theory. Each takes its method's energies, and r²SCAN+rVV10's quantum vibrations of the atoms that the zero-point terms cover, with those under 50 cm⁻¹ raised to that. The spread is that of the methods with dispersion. It isn't the whole error, since tunnelling, other paths, anharmonic motion and the other atoms' entropy are left out. None is given where a barrier is too low for the theory, or from a molecule that the method binds by under 3kT. They haven't been checked against measurements, and aren't rates of growth or etching.", "tables": [{"of": "From the surface before the step over the saddle.", "rates": [{"celsius": 100, "log10_per_second": {"r²SCAN+rVV10": 1.7, "rev-vdW-DF2": 2.0, "RPBE": 2.0}, "spread_in_decades": 0.3}, {"celsius": 200, "log10_per_second": {"r²SCAN+rVV10": 4.2, "rev-vdW-DF2": 4.4, "RPBE": 4.4}, "spread_in_decades": 0.2}, {"celsius": 300, "log10_per_second": {"r²SCAN+rVV10": 5.9, "rev-vdW-DF2": 6.0, "RPBE": 6.0}, "spread_in_decades": 0.1}, {"celsius": 400, "log10_per_second": {"r²SCAN+rVV10": 7.0, "rev-vdW-DF2": 7.1, "RPBE": 7.1}, "spread_in_decades": 0.1}]}, {"of": "Backwards from the path's end over the saddle.", "rates": [{"celsius": 100, "log10_per_second": {"r²SCAN+rVV10": 2.0, "rev-vdW-DF2": 2.1, "RPBE": 0.4}, "spread_in_decades": 0.1}, {"celsius": 200, "log10_per_second": {"r²SCAN+rVV10": 4.3, "rev-vdW-DF2": 4.4, "RPBE": 3.0}, "spread_in_decades": 0.1}, {"celsius": 300, "log10_per_second": {"r²SCAN+rVV10": 5.8, "rev-vdW-DF2": 5.9, "RPBE": 4.8}, "spread_in_decades": 0.1}, {"celsius": 400, "log10_per_second": {"r²SCAN+rVV10": 6.9, "rev-vdW-DF2": 6.9, "RPBE": 6.0}, "spread_in_decades": 0.0}]}]}, "notes": ["A separate search over sites and conformers found no product of this equation alone that lies more than 0.05 eV below this path's."], "states": {"about": "All of these are r²SCAN+rVV10's, unless a key names another method. An atom's number is its place in the cell, and a bonded neighbour is any atom within about 1.3 times the sum of the covalent radii, which at a saddle can be a mere contact. Energies count from the surface before the step, with any arriving gas far away. An imaginary wavenumber is from DFT's curvature along a direction that the optimiser's model gave, so its size is a lower limit. A d band's centre is taken from 10 eV below the Fermi level to 5 eV above. The dipole is the whole cell's, and is positive where its positive end is on top.", "in_order": [{"state": "the surface before the step", "is": "a minimum", "energy_eV": 0.0, "lengths_Å": {"C65–H70": 1.1, "H70–Cu60": 3.09, "N66–Cu60": 2.01, "N66–Cu61": 2.0}, "bonded_neighbours_Å": {"Cu60": "N66 2.01, 9 Cu at 2.52 to 2.61", "Cu61": "N66 2.00, 9 Cu at 2.52 to 2.61", "C65": "H69 1.10, H68 1.10, H70 1.10, N66 1.47", "N66": "C67 1.47, C65 1.47, Cu61 2.00, Cu60 2.01", "H70": "C65 1.10"}, "bader_charges_e": {"Cu60": 0.19, "Cu61": 0.19, "C65": 0.36, "N66": -1.09, "H70": -0.03}, "work_function_eV": 4.25, "d_band_centres_from_the_fermi_level_eV": {"Cu60": -2.76, "Cu61": -2.76}, "dipole_e_Å": 0.34}, {"state": "the path's start", "is": "a minimum", "energy_eV": 0.01, "lengths_Å": {"C65–H70": 1.1, "H70–Cu60": 2.08, "N66–Cu60": 2.86, "N66–Cu61": 2.0}, "other_bonds_since_the_reactants": "Cu57–N66 formed"}, {"state": "the saddle", "is": "a saddle", "energy_eV": 1.02, "lengths_Å": {"C65–H70": 1.54, "H70–Cu60": 1.74, "N66–Cu60": 2.9, "N66–Cu61": 1.97}, "imaginary_wavenumber_per_cm": 981, "bonded_neighbours_Å": {"Cu60": "H70 1.74, 9 Cu at 2.46 to 2.61", "Cu61": "N66 1.97, 9 Cu at 2.52 to 2.63", "C65": "H68 1.09, H69 1.09, N66 1.35", "N66": "C65 1.35, C67 1.46, Cu61 1.97", "H70": "Cu60 1.74"}, "bader_charges_e": {"Cu60": 0.11, "Cu61": 0.21, "C65": 0.48, "N66": -1.16, "H70": -0.17}, "work_function_eV": 4.14, "dipole_e_Å": 0.39}, {"state": "the path's end", "is": "a minimum", "energy_eV": 0.17, "lengths_Å": {"C65–H70": 3.41, "H70–Cu60": 1.74, "N66–Cu60": 3.4, "N66–Cu61": 2.05}, "bonded_neighbours_Å": {"Cu60": "H70 1.74, 9 Cu at 2.50 to 2.59", "Cu61": "N66 2.05, 9 Cu at 2.52 to 2.62", "C65": "H68 1.09, H69 1.09, N66 1.27", "N66": "C65 1.27, C67 1.46, Cu61 2.05", "H70": "Cu56 1.72, Cu60 1.74, Cu57 1.74"}, "bader_charges_e": {"Cu60": 0.07, "Cu61": 0.19, "C65": 0.75, "N66": -1.25, "H70": -0.31}, "work_function_eV": 3.63, "dipole_e_Å": 0.64, "other_bonds_since_the_reactants": "Cu56–H70 and Cu57–H70 formed"}]}, "structures": {"about": "Positions in Å of the reacting groups and the atoms that hold them, with the vacuum along +z. The slab is periodic in its plane, so two bonded atoms may be printed a cell apart. The minima and saddles are r²SCAN+rVV10's.", "the path's start": "Cu56 3.75 3.64 12.12; Cu57 5.02 5.84 12.29; Cu60 6.29 3.57 12.07; Cu61 7.55 5.83 12.29; C65 6.27 4.64 14.72; N66 6.29 5.81 13.84; C67 6.30 6.98 14.73; H68 7.17 4.61 15.35; H69 5.39 4.64 15.37; H70 6.25 3.70 14.15", "the saddle": "Cu56 3.79 3.65 12.21; Cu57 4.99 5.85 12.09; Cu60 6.25 3.59 12.14; Cu61 7.56 5.84 12.33; C65 6.38 4.36 14.44; N66 6.91 5.56 14.16; C67 6.32 6.66 14.92; H68 7.02 3.49 14.26; H69 5.75 4.25 15.32; H70 5.23 4.02 13.48", "the path's end": "Cu56 3.76 3.64 12.19; Cu57 5.00 5.81 12.17; Cu60 6.26 3.62 12.16; Cu61 7.57 5.84 12.32; C65 7.80 4.77 15.07; N66 7.61 5.82 14.37; C67 7.38 7.07 15.07; H68 7.97 3.82 14.56; H69 7.79 4.80 16.16; H70 5.02 4.35 13.12"}, "run_times": ["search for the lowest product with the learned potential PET-MAD and D3(BJ), 2 runs (73 to 74 atoms): 188 to 384 s each on 16 vCPUs (AMD EPYC, Intel Xeon).", "first guesses at the step's saddles with the learned potential PET-MAD and D3(BJ), 2 runs (73 to 74 atoms): 229 to 288 s each on 16 vCPUs (AMD EPYC).", "relaxations with a learned potential, and not DFT, 2 runs (73 atoms): 22 to 28 s each on one shared H100.", "checks of the proposed structures with the learned potential PET-MAD and D3(BJ), 3 runs (73 to 74 atoms): 14 to 54 s each on 8 vCPUs (AMD EPYC, Intel Xeon).", "r²SCAN+rVV10 relaxation in our DFT code, with the learned potential PET-MAD choosing the steps, 8 runs (64 to 73 atoms): 60 to 227 s each on 16 vCPUs (AMD EPYC, Intel Xeon).", "r²SCAN+rVV10 single point in our DFT code, with a search for lower electronic states, 11 runs (64 to 73 atoms): 388 to 1,333 s each on 16 vCPUs (AMD EPYC, Intel Xeon, Intel Xeon 6975P-C).", "r²SCAN+rVV10 relaxation of a molecule in our DFT code, with the learned potential PET-MAD choosing the steps (10 atoms): 24 s on 8 vCPUs (AMD EPYC).", "r²SCAN+rVV10 single point of a molecule in our DFT code, with a search for lower electronic states (10 atoms): 20 s on 8 vCPUs (AMD EPYC).", "search for the step's paths with the learned potential PET-MAD and D3(BJ) (73 atoms): 896 s on 16 vCPUs (AMD EPYC).", "searches for saddles and their ends with a learned potential, and not DFT, 3 runs (73 atoms): 12 to 169 s each on one shared H100.", "turning groups about their bonds, with no energies: 2 s on 4 vCPUs (AMD EPYC).", "r²SCAN+rVV10 search for saddles and their ends in our DFT code, with the learned potential PET-MAD choosing the steps (73 atoms): 5,170 s on 16 vCPUs (AMD EPYC).", "rev-vdW-DF2 single point in our DFT code, with a search for lower electronic states (73 atoms): 657 s on 16 vCPUs (Intel Xeon).", "RPBE single point in our DFT code, with a search for lower electronic states (73 atoms): 720 s on 16 vCPUs (Intel Xeon).", "rev-vdW-DF2 single points on 2 structures in our DFT code, with a search for lower electronic states (73 atoms): 796 s on 16 vCPUs (AMD EPYC).", "RPBE single points on 2 structures in our DFT code, with a search for lower electronic states (73 atoms): 997 s on 16 vCPUs (Intel Xeon).", "r²SCAN+rVV10 force constants by finite differences in our DFT code, 3 runs (73 atoms): 1,689 to 3,763 s each on 16 vCPUs (AMD EPYC, Intel Xeon)."]}